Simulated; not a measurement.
{"formula": "BaHgPaBr6", "space_group": "P-31c", "property": "magnetic ordering temperature, exchange couplings and magnons", "method": {"name": "r²SCAN+rVV10 fit to collinear orders' energies, with a classical Monte Carlo", "program": "The DFT code and UppASD 6.0.2", "known_error": "Our tests had too few crystals with such spins to give its error."}, "notes": ["These values belong to the calculated collinear order, which may well not be the real one, and another order would have others.", "The couplings are from the energies of collinear orders, with the relaxed crystal held. 9 runs were made, in cells of up to 36 atoms. The k-meshes have 9 to 18 points.", "The remaining notes are on the crystal's structure and ground state.", "Few compounds of Pa have been made, so a missing competing phase is likelier than usual.", "A partly filled 5f shell has several states in r²SCAN, and a calculation can end in one that is up to 0.1 eV per atom above the lowest, with another gap and another ranking of the magnetic orders.", "r²SCAN puts the filled 5f levels of protactinium too high and the empty ones too low, so the real gap may be much wider than r²SCAN's, as it was by 1.5 to 2 eV in our tests of three dioxides.", "With spin–orbit coupling a gap in r²SCAN+rVV10 is usually too narrow, so it needn't be nearer the real one than the gap without.", "r²SCAN+rVV10 can choose the wrong magnetic order, or give one to a crystal that really has none."], "caution": "Some of these results are doubtful; see the notes after them.", "values": {"curie_temperature_K": null}, "structure": {"cell": {"a": 8.097, "c": 13.315}, "sites": [["Ba", "2c", "1/3", "2/3", 0.25], ["Hg", "2b", 0, 0, 0], ["Pa", "2d", "2/3", "1/3", 0.25], ["Br", "12i", 0.0389, 0.3989, 0.6271]], "relaxed_in": "r²SCAN+rVV10", "starting_structure": "a calculated one from the Alexandria database"}, "ground_state": {"method": "r²SCAN+rVV10", "program": "dft", "energy_above_hull_meV_per_atom": 122, "magnetic_order": "ferromagnetic", "kind_of_order_is_decided_in_this_method": false}, "notes_on_the_results": {"notes": ["The fit is too poor for any of the figures below to be given as a value. Such a misfit comes from couplings of more than two spins, from orbitals that are filled differently in different orders, or from longer couplings than could be fitted.", "They are fitted to E = −Σ J e·e over pairs of unit vectors, so a positive J favours parallel spins. There are 2 couplings, out to 8.1 Å, which take in those of longer bonds. Of the couplings, 1 is too small to tell from none, and taken as none. The fit misses the energies by 0.01 meV per spin, where those energies span 0.04 meV per spin. The spins are Pa 1.0 μB, by the orders' net moments. Spin–orbit coupling is left out, and the functional describes the f moments of Pa badly, so what follows may be far from the truth.", "No coupling reaches 0.01 meV, so its spins are as good as free, and there are no values.", "The remaining notes are on the crystal's structure and ground state.", "The crystal's relaxation moved far from the starting structure.", "The crystal's strongest bonds, judged by their lengths, formed layers before its relaxation, and now form a three-dimensional network.", "The ground state's moments on protactinium are the spins alone, without the orbital moments that spin–orbit coupling brings. The real moments on protactinium, and their order, may be quite different, or they may vanish.", "The magnetic order is undecided, since the lowest states are too close to rank with confidence. The spins lie 8.1 Å or more apart and hardly couple, so they would be paramagnetic at all but the lowest temperatures."]}, "run_times": {"this_property": ["r²SCAN+rVV10 single point, 2 runs (18 atoms, 18 k-points, spin-polarised): 37 to 51 s each on 4 vCPUs (Intel Xeon).", "r²SCAN+rVV10 single point, 7 runs (36 atoms, spin-polarised): from 11 s to 24 s (both of those: 9 k-points) on 16 vCPUs, summing to 1.8 min.", "Together these used 35 vCPU-minutes."]}}